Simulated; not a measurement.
{"material": "amorphous SiO₂/largely crystalline HfO₂ with an oxide layer of 75% Nb and 25% Li", "family": "dipole layers between amorphous silica and largely crystalline hafnia", "design": {"dopant": "Li", "codopant": "Nb", "share": 75}, "added_cations_1e14_per_cm2": {"Li": 1.81, "Nb": 5.44}, "method": "Learned potentials made this structure. NEP89 quenched the two films, and PET-MAD relaxed them, and then, with every mass set to 25 u, melted the middle of the stack at 5000 K, held it at 3200 K for 4.5 ps, cooled it to 1400 K in 9 ps and then to 100 K, and relaxed it. r²SCAN at 500 eV (PAW, Γ point, dipole correction) then relaxed it for up to 12 steps, towards 0.12 eV/Å. Atoms tagged 0 stayed where the potentials put them, and those tagged 2 moved as one body. The undoped stacks' and crystalline oxides' values were calculated beforehand in the DFT code, with the same PAW files. A threshold shift is the vacuum step of a blank, which is the same stack with a layer of HfO₂, less this stack's.", "check_against_measurements": "This method missed its check: for six elements, differences between mean shifts were 0.32 V off, where 0.25 was allowed and predicting no change gives 0.44. That supports a large change's direction, and not its size. The other quantities are unchecked. No measured shift was compared for Li. No measured shift was compared for Nb.", "limits": "There is no silicon channel, gate metal or fixed charge, and the layer was put at the interface by hand. The potentials have no explicit long-range electrostatics. PET-MAD's energies favour large dipoles more than r²SCAN's do, so it probably exaggerates differences between layers. The slab's free faces can set its gap. The melt's height is fixed by an assumed volume for each oxide, which the added thickness mostly repeats.", "note": "This is one small glass. Its step scatters from glass to glass by 0.6 to 1.2 V, depending on the layer, so only the mean of many is a prediction. A state's shares are as the DFT code divides it among the atoms, and another division would give other shares.", "zero_of_the_shifts": "The blank only adds HfO₂ to HfO₂, which should shift nothing, yet its vacuum step lies 0.26 ± 0.05 V from that of the stack with no layer, for an unknown cause. So the zero of these shifts is unsure by about that much, and those from the blank were mostly more negative than the measured ones.", "threshold_shift_of_all_cells_V": {"mean": -0.38, "standard_error": 0.066, "cells": 128, "mean_from_the_stack_with_no_layer": -0.116}, "r2SCAN": {"vacuum_step_hafnia_less_silica_eV": -1.139, "slab_gap_eV": 3.388, "highest_filled_state_shares": {"O": 0.95, "Si": 0.0, "Hf": 0.04, "Nb": 0.0, "Li": 0.0}, "lowest_empty_state_shares": {"O": 0.33, "Si": 0.0, "Hf": 0.05, "Nb": 0.61, "Li": 0.0}, "threshold_shift_V": -0.454, "largest_force_left_eV_per_angstrom": 0.06, "dopants": {"Li": {"effective_coordination_number": 3.67, "oxygen_bond_angstrom": 1.936, "share_of_its_oxygens_on_Si": 0.12, "share_of_its_oxygens_on_Hf": 0.75}, "Nb": {"effective_coordination_number": 4.92, "oxygen_bond_angstrom": 1.937, "share_of_its_oxygens_on_Si": 0.15, "share_of_its_oxygens_on_Hf": 0.7}}, "Si_O_Si_bridges": 46, "oxygens_on_one_Si": 4, "O_O_bonds": 0}, "structure_from_the_learned_potentials": {"cell_angstrom": [10.5, 10.5, 29.0], "elements": "O O O Si O O Si O O Si Si Si O O Si Si O Si O Si O Si Si Si O O Si O Si O O O Si Si O O Si O O Si O O Si O O O O O O O O O O Si O Si Si O O Si O O O O O O O O Si O O O O O O O Hf Hf Hf Hf Hf Hf O Hf O Hf O O O O Hf O Hf O O O Hf O O Hf O O O O O O Hf Hf O O O O Hf Hf O O O O O O O O O O Hf O O O O O Hf Hf Hf Hf O Hf O Hf O O O O O Hf Nb O O O O Nb Li O O O O O O Nb Li O Nb O O O Nb O O Nb", "tags": "100100001000001110111101111100100010100001000010111100110001100001110101211222212111111212221122221122111111212121212111212221212211222212121221111111111111111111111111", "positions_angstrom": [[1.236, 10.145, 12.9], [1.394, 6.51, 7.366], [8.62, 4.161, 5.108], [0.519, 6.599, 10.863], [8.257, 10.079, 8.648], [5.277, 7.773, 5.58], [3.845, 8.242, 6.148], [9.301, 0.424, 6.546], [5.132, 8.556, 9.898], [4.896, 7.31, 8.859], [1.675, 0.043, 8.734], [8.517, 4.153, 8.236], [9.757, 8.275, 7.28], [2.667, 0.768, 7.697], [8.511, 10.206, 10.255], [7.121, 2.441, 10.963], [5.886, 1.98, 11.896], [6.628, 7.547, 6.434], [4.383, 6.047, 9.759], [4.4, 1.465, 11.472], [4.148, 1.907, 9.915], [7.388, 8.082, 12.25], [4.367, 3.67, 6.151], [4.649, 8.774, 11.426], [10.027, 10.065, 10.744], [9.946, 5.588, 11.546], [8.398, 5.226, 11.17], [0.816, 8.004, 11.62], [2.022, 5.938, 5.983], [6.277, 7.185, 8.001], [7.739, 8.97, 10.957], [3.202, 4.806, 6.016], [3.911, 0.792, 6.686], [8.727, 9.536, 7.198], [6.509, 2.752, 9.471], [3.847, 7.892, 7.752], [0.92, 9.632, 11.402], [3.892, 2.138, 5.728], [4.679, 3.568, 7.74], [0.535, 7.675, 8.086], [0.061, 2.708, 6.277], [7.846, 3.749, 11.641], [7.195, 4.681, 5.779], [7.486, 8.92, 6.366], [1.434, 8.998, 8.33], [0.747, 5.16, 5.266], [8.057, 8.746, 13.585], [3.81, 9.864, 5.905], [10.436, 7.034, 9.428], [8.07, 1.152, 10.815], [5.779, 8.27, 12.505], [3.418, 2.304, 12.45], [7.202, 4.192, 7.316], [10.064, 4.243, 5.928], [7.59, 6.489, 11.858], [3.434, 6.076, 11.118], [5.148, 2.332, 8.669], [7.341, 6.294, 5.717], [0.371, 0.977, 8.533], [3.535, 3.708, 13.281], [1.985, 10.339, 10.34], [2.702, 7.331, 5.394], [9.688, 4.899, 7.379], [8.979, 2.593, 8.353], [5.714, 4.137, 5.301], [1.905, 5.786, 10.703], [3.83, 4.967, 12.24], [8.291, 5.052, 9.559], [9.943, 1.676, 7.401], [3.508, 7.626, 11.639], [5.21, 1.019, 7.682], [4.326, 10.34, 11.706], [9.98, 0.856, 23.892], [10.197, 1.855, 19.599], [9.679, 7.189, 19.916], [1.231, 3.249, 21.876], [2.984, 4.666, 22.357], [1.231, 2.004, 23.464], [8.237, 7.248, 23.467], [10.143, 0.551, 17.874], [6.483, 4.668, 22.356], [8.248, 2.399, 19.984], [8.2, 0.596, 18.832], [8.535, 5.585, 19.476], [1.309, 7.22, 18.054], [2.87, 0.978, 17.517], [3.268, 8.378, 14.211], [8.242, 8.498, 21.884], [1.168, 2.088, 17.517], [1.233, 5.777, 22.076], [9.984, 9.913, 22.37], [1.235, 8.498, 21.884], [1.06, 8.529, 19.66], [3.084, 4.557, 20.177], [9.987, 8.545, 23.846], [2.982, 8.547, 23.84], [8.232, 2.002, 23.462], [2.981, 3.299, 23.832], [1.467, 4.483, 18.17], [4.941, 3.462, 19.562], [9.982, 3.298, 23.837], [4.732, 0.528, 22.073], [9.996, 9.766, 20.327], [5.648, 2.487, 17.568], [7.19, 7.047, 18.999], [2.864, 7.344, 20.003], [6.254, 7.319, 17.089], [10.168, 7.377, 16.862], [4.734, 5.781, 22.069], [2.199, 3.856, 14.183], [6.48, 3.298, 23.828], [5.648, 5.764, 15.971], [2.981, 9.915, 22.366], [8.259, 8.802, 19.6], [2.987, 6.104, 23.885], [6.625, 4.507, 20.262], [8.235, 0.525, 22.078], [9.976, 4.354, 20.29], [9.215, 2.029, 16.758], [6.237, 1.802, 19.843], [2.982, 0.858, 23.888], [8.229, 7.585, 16.135], [1.23, 0.526, 22.079], [4.73, 3.255, 21.873], [6.482, 9.916, 22.365], [6.371, 9.508, 20.262], [6.484, 6.105, 23.884], [9.248, 5.637, 17.538], [8.238, 3.249, 21.876], [8.235, 5.778, 22.073], [2.93, 5.959, 18.494], [4.491, 8.643, 19.757], [4.731, 2.004, 23.458], [4.736, 7.251, 23.463], [9.983, 6.103, 23.889], [9.984, 4.664, 22.361], [4.497, 7.481, 18.084], [1.234, 7.25, 23.468], [4.617, 4.72, 18.033], [6.485, 8.547, 23.837], [3.196, 2.123, 19.339], [4.734, 8.503, 21.881], [6.48, 0.858, 23.886], [1.322, 3.139, 19.612], [8.855, 3.78, 16.621], [4.617, 10.418, 18.289], [9.784, 8.904, 18.084], [3.034, 9.855, 20.307], [3.397, 2.797, 16.442], [7.75, 9.35, 15.432], [4.943, 7.668, 14.253], [0.65, 7.982, 15.26], [4.778, 3.684, 14.355], [6.77, 0.564, 16.085], [2.713, 5.526, 16.314], [7.057, 9.219, 17.742], [2.398, 0.074, 15.765], [5.282, 3.938, 16.174], [4.337, 0.863, 20.201], [1.477, 10.16, 18.318], [6.404, 0.614, 17.909], [8.164, 3.667, 18.476], [7.208, 3.747, 15.752], [5.936, 8.535, 15.543], [1.825, 9.284, 14.543], [9.336, 10.133, 15.984], [10.458, 4.236, 15.682], [1.851, 3.954, 16.111]]}, "structure_after_r2SCAN": {"cell_angstrom": [10.5, 10.5, 29.0], "elements": "O O O Si O O Si O O Si Si Si O O Si Si O Si O Si O Si Si Si O O Si O Si O O O Si Si O O Si O O Si O O Si O O O O O O O O O O Si O Si Si O O Si O O O O O O O O Si O O O O O O O Hf Hf Hf Hf Hf Hf O Hf O Hf O O O O Hf O Hf O O O Hf O O Hf O O O O O O Hf Hf O O O O Hf Hf O O O O O O O O O O Hf O O O O O Hf Hf Hf Hf O Hf O Hf O O O O O Hf Nb O O O O Nb Li O O O O O O Nb Li O Nb O O O Nb O O Nb", "tags": "100100001000001110111101111100100010100001000010111100110001100001110101211222212111111212221122221122111111212121212111212221212211222212121221111111111111111111111111", "positions_angstrom": [[1.227, 10.137, 12.859], [1.394, 6.51, 7.366], [8.62, 4.161, 5.108], [0.519, 6.574, 10.846], [8.257, 10.079, 8.648], [5.277, 7.773, 5.58], [3.845, 8.242, 6.148], [9.301, 0.424, 6.546], [5.127, 8.542, 9.895], [4.896, 7.31, 8.859], [1.675, 0.043, 8.734], [8.517, 4.153, 8.236], [9.757, 8.275, 7.28], [2.667, 0.768, 7.697], [8.502, 10.199, 10.246], [7.126, 2.42, 10.956], [5.904, 1.896, 11.872], [6.628, 7.547, 6.434], [4.383, 6.013, 9.692], [4.415, 1.393, 11.441], [4.159, 1.865, 9.896], [7.382, 8.071, 12.191], [4.367, 3.67, 6.151], [4.637, 8.715, 11.425], [10.013, 9.993, 10.721], [9.957, 5.556, 11.537], [8.406, 5.205, 11.164], [0.838, 7.972, 11.611], [2.022, 5.938, 5.983], [6.277, 7.185, 8.001], [7.67, 8.986, 10.904], [3.202, 4.806, 6.016], [3.911, 0.792, 6.686], [8.727, 9.536, 7.198], [6.508, 2.75, 9.472], [3.847, 7.892, 7.752], [0.914, 9.602, 11.377], [3.892, 2.138, 5.728], [4.679, 3.568, 7.74], [0.535, 7.675, 8.086], [0.061, 2.708, 6.277], [7.835, 3.737, 11.639], [7.195, 4.681, 5.779], [7.486, 8.92, 6.366], [1.434, 8.998, 8.33], [0.747, 5.16, 5.266], [8.102, 8.755, 13.473], [3.81, 9.864, 5.905], [10.425, 7.035, 9.424], [8.119, 1.164, 10.799], [5.776, 8.191, 12.475], [3.411, 2.228, 12.385], [7.202, 4.192, 7.316], [10.064, 4.243, 5.928], [7.613, 6.485, 11.816], [3.425, 6.023, 11.032], [5.148, 2.332, 8.669], [7.341, 6.294, 5.717], [0.371, 0.977, 8.533], [3.553, 3.655, 13.157], [1.978, 10.33, 10.333], [2.702, 7.331, 5.394], [9.688, 4.899, 7.379], [8.979, 2.593, 8.353], [5.714, 4.137, 5.301], [1.889, 5.749, 10.639], [3.851, 4.884, 12.099], [8.295, 5.043, 9.557], [9.943, 1.676, 7.401], [3.498, 7.559, 11.573], [5.21, 1.019, 7.682], [4.32, 10.28, 11.698], [10.116, 0.784, 23.667], [10.369, 1.782, 19.378], [9.786, 7.106, 19.651], [1.367, 3.178, 21.651], [3.12, 4.595, 22.132], [1.367, 1.932, 23.238], [8.373, 7.177, 23.242], [10.286, 0.493, 17.636], [6.619, 4.596, 22.131], [8.444, 2.316, 19.778], [8.368, 0.538, 18.622], [8.597, 5.512, 19.287], [1.451, 7.168, 17.851], [3.039, 0.942, 17.311], [3.342, 8.34, 14.036], [8.378, 8.426, 21.659], [1.33, 2.065, 17.303], [1.369, 5.705, 21.851], [10.12, 9.841, 22.145], [1.37, 8.427, 21.658], [1.233, 8.504, 19.431], [3.214, 4.496, 19.959], [10.123, 8.473, 23.621], [3.118, 8.475, 23.615], [8.368, 1.93, 23.237], [3.116, 3.228, 23.607], [1.562, 4.456, 17.982], [5.074, 3.386, 19.351], [10.117, 3.226, 23.612], [4.868, 0.457, 21.848], [10.145, 9.688, 20.109], [5.718, 2.404, 17.398], [7.288, 7.008, 18.811], [3.01, 7.279, 19.8], [6.391, 7.249, 16.862], [10.262, 7.27, 16.705], [4.87, 5.709, 21.844], [2.215, 3.817, 14.037], [6.616, 3.226, 23.602], [5.76, 5.717, 15.75], [3.116, 9.843, 22.141], [8.408, 8.731, 19.373], [3.123, 6.032, 23.66], [6.734, 4.478, 20.042], [8.37, 0.453, 21.852], [10.071, 4.266, 20.06], [9.391, 2.012, 16.546], [6.402, 1.736, 19.635], [3.118, 0.787, 23.663], [8.354, 7.574, 15.965], [1.366, 0.455, 21.854], [4.866, 3.183, 21.648], [6.618, 9.844, 22.14], [6.509, 9.484, 20.023], [6.62, 6.033, 23.659], [9.25, 5.565, 17.341], [8.374, 3.178, 21.65], [8.371, 5.706, 21.848], [3.065, 5.911, 18.291], [4.638, 8.566, 19.534], [4.867, 1.933, 23.232], [4.871, 7.179, 23.238], [10.119, 6.031, 23.664], [10.12, 4.592, 22.136], [4.636, 7.399, 17.877], [1.37, 7.178, 23.243], [4.753, 4.655, 17.833], [6.621, 8.475, 23.612], [3.34, 2.065, 19.142], [4.869, 8.431, 21.656], [6.616, 0.786, 23.661], [1.455, 3.088, 19.403], [8.922, 3.732, 16.415], [4.743, 10.331, 18.093], [9.936, 8.858, 17.861], [3.17, 9.772, 20.082], [3.516, 2.737, 16.233], [7.839, 9.374, 15.314], [4.982, 7.536, 14.206], [0.735, 7.899, 15.118], [4.831, 3.654, 14.175], [6.882, 0.553, 15.94], [2.886, 5.415, 16.129], [7.215, 9.187, 17.533], [2.517, 0.015, 15.602], [5.343, 3.887, 15.988], [4.462, 0.781, 19.998], [1.622, 10.142, 18.12], [6.525, 0.562, 17.785], [8.258, 3.565, 18.269], [7.258, 3.655, 15.568], [6.027, 8.502, 15.396], [1.895, 9.216, 14.423], [9.464, 10.128, 15.789], [10.542, 4.28, 15.538], [1.919, 3.886, 15.964]]}, "run_times": ["melt and quench of 2 cells with the learned potential PET-MAD, 64 runs (168 atoms): 2,368 to 6,025 s each on 4 vCPUs (AMD EPYC, Intel Xeon).", "r²SCAN relaxation, 128 runs (168 atoms): 86 to 1,017 s each on 16 vCPUs (AMD EPYC, Intel Xeon).", "HSE06 single point, 4 runs (168 atoms): 381 to 480 s each on 16 vCPUs (AMD EPYC)."]}